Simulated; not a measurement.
{"formula": "La3Al4Ge4", "space_group": "C2/m", "property": "plasma frequency and Fermi velocity", "method": {"name": "r²SCAN", "program": "The DFT code and BoltzTraP2 26.3.1", "known_error": "In our tests on 28 metals, its plasma frequencies missed the measured ones by 13% in the median and were mostly too high, most of all in the magnets Fe and FeSn, at 1.7 and 2.6 times the measured."}, "notes": ["BoltzTraP2 interpolated the bands from 1826 irreducible k-points. The sums over the Fermi surface are at 300 K, without spin–orbit coupling. The plasma frequency is Drude's, unscreened. All electrons are taken to have one mean free path λ, which isn't calculated. Correlations that make electrons heavier are left out."], "values": {"plasma_frequency_eV": 2.99, "rms_fermi_velocity_1e5_m_per_s": 5.11, "resistivity_times_mean_free_path_1e-16_ohm_m2": 30.3, "lowest_plasma_frequency_eV": 2.44, "highest_plasma_frequency_eV": 3.27, "resistivity_times_mean_free_path_along_best_axis_1e-16_ohm_m2": 25.6, "resistivity_times_mean_free_path_along_worst_axis_1e-16_ohm_m2": 44.6}, "structure": {"cell": {"a": 26.909, "b": 4.246, "c": 4.365, "beta": 94.25}, "sites": [["La", "2a", 0, 0, 0], ["La", "4i", 0.3587, 0, 0.934], ["Al", "4i", 0.0938, 0, 0.5335], ["Al", "4i", 0.2482, 0, 0.1926], ["Ge", "4i", 0.1868, 0, 0.614], ["Ge", "4i", 0.4531, 0, 0.4727]], "relaxed_in": "r²SCAN", "starting_structure": "a calculated one from the Alexandria database"}, "ground_state": {"method": "r²SCAN", "program": "dft", "energy_above_hull_meV_per_atom": 99, "magnetic_order": "none"}, "notes_on_the_results": {"notes": ["The plasma frequency is 3.27 eV at 21° from [101], 3.18 along b and 2.44 at 26° from c, with a root mean square of 2.99. On their own k-mesh, these sums have 0.30 states per eV and atom at the Fermi level.", "The resistivity times λ is 25.6 × 10⁻¹⁶ Ω m² at 19° from [101], 26.6 along b and 44.6 at 24° from c, with a harmonic mean of 30.3."]}, "run_times": {"this_property": ["r²SCAN single point with band energies, 7 runs (11 atoms, 200 k-points): from 19 s (bands at 95 k-points) to 50 s (bands at 1,826 k-points) on 16 vCPUs (AMD EPYC), summing to 3.2 min.", "BoltzTraP2, band interpolation and Boltzmann transport, 4 runs (11 atoms, 5 bands): from 3 s (95 irreducible k-points) to 15 s (1,826 irreducible k-points) on 4 vCPUs (Intel Xeon), summing to 25 s.", "Together these used 53 vCPU-minutes."]}}